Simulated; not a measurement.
{"formula": "BaV2O2F8", "space_group": "P-1", "property": "dielectric response", "method": {"name": "r²SCAN perturbation theory for the field, and r²SCAN+rVV10 finite displacements for the vibrations, at 0 K", "program": "dft", "known_error": "In our tests against measurements, in r²SCAN, electronic permittivities under 5, in transition metals' compounds, were typically 10% off (4 crystals), and static ones under 20 were 4% off (85, mostly measured at room temperature)."}, "notes": ["The indices and the reflectance, at normal incidence, hold well below the gap and above the vibrations, and the polarisability is by Clausius and Mossotti's relation. A single permittivity is a mean over directions, and the single index and the reflectance follow from the mean electronic permittivity. The principal indices are listed lowest first, and the birefringence is their spread.", "Tensors have x along a and y in the plane of a and b, and a Born tensor is that of the atom at its site's listed position, with a row for each direction of the field. An element's sites are numbered in the structure's order.", "The listed frequencies are harmonic, at Γ and transverse, with each degenerate set given once. Stability away from Γ wasn't calculated.", "The remaining notes are on the crystal's structure and ground state.", "In our tests on thirteen oxides of pentavalent V, the gap in r²SCAN was from 13% narrower than the measured one to 30% wider, and more often wider."], "caution": "The crystal's structure or ground state is in some doubt; see the notes after the results.", "values": {"static_permittivity": 7.61, "electronic_permittivity": 2.72, "ionic_permittivity": 4.89, "refractive_index": 1.65, "principal_refractive_indices": [1.627, 1.651, 1.672], "birefringence": 0.045, "reflectance_below_the_gap": 0.06, "electronic_polarisability_Å3_per_formula_unit": 14.8, "static_permittivity_tensor": [[7.15, 0.09, 0.46], [0.09, 8.42, 0.6], [0.46, 0.6, 7.27]], "electronic_permittivity_tensor": [[2.65, 0, -0.02], [0, 2.73, -0.01], [-0.02, -0.01, 2.79]], "born_charges_e": [{"site": "Ba", "mean": 3.03, "tensor": [[2.83, 0.12, -0.42], [-0.19, 3.19, -0.14], [0.11, 0.1, 3.07]]}, {"site": "V", "mean": 3.88, "tensor": [[3.82, -0.1, 0.45], [0.08, 4.08, 0.07], [0.13, -0.08, 3.75]]}, {"site": "O", "mean": -1.0, "tensor": [[-0.63, -0.04, 0.43], [-0.03, -0.45, 0.02], [0.49, 0.01, -1.91]]}, {"site": "F1", "mean": -1.02, "tensor": [[-1.53, -0.57, -0.06], [-0.56, -1.0, 0.1], [-0.06, 0.06, -0.54]]}, {"site": "F2", "mean": -1.06, "tensor": [[-0.94, 0.66, 0.08], [0.67, -1.65, -0.27], [0.04, -0.15, -0.6]]}, {"site": "F3", "mean": -1.15, "tensor": [[-1.13, -0.39, -0.45], [-0.38, -0.89, -0.35], [-0.48, -0.32, -1.43]]}, {"site": "F4", "mean": -1.16, "tensor": [[-1.0, 0.38, -0.23], [0.32, -1.69, 0.49], [-0.17, 0.44, -0.81]]}], "infrared_active_frequencies_cm-1": [87, 96, 111, 145, 154, 169, 214, 246, 282, 309, 325, 336, 356, 469, 574, 634, 650, 1076], "permittivity_that_each_adds": [0.99, 1.27, 1.01, 0.09, 0.08, 0.1, 0.04, 0.19, 0.11, 0.06, 0.03, 0.05, 0.02, 0.05, 0.31, 0.29, 0.12, 0.08], "other_optical_frequencies_cm-1": [109, 120, 128, 153, 173, 185, 217, 250, 269, 331, 342, 346, 364, 492, 592, 634, 649, 1086], "highest_polar_longitudinal_frequency_cm-1": 1122}, "structure": {"cell": {"a": 4.838, "b": 5.926, "c": 6.603, "alpha": 107.63, "beta": 107.34, "gamma": 93.85}, "sites": [["Ba", "1a", 0, 0, 0], ["V", "2i", 0.3256, 0.3494, 0.7151], ["O", "2i", 0.3539, 0.2678, 0.4745], ["F", "2i", -0.0325, 0.2023, 0.6722], ["F", "2i", 0.1896, 0.626, 0.7365], ["F", "2i", 0.3119, 0.4667, 0.0977], ["F", "2i", 0.5414, 0.8891, 0.1761]], "relaxed_in": "r²SCAN+rVV10", "starting_structure": "a guess, made by putting other elements into another crystal's structure, and relaxing or resizing it with learned potentials"}, "ground_state": {"method": "r²SCAN+rVV10", "program": "dft", "energy_above_hull_meV_per_atom": 0, "magnetic_order": "none"}, "notes_on_the_results": {"notes": ["Of the 4.89 that the ions add to the mean permittivity, 1.27 comes from the vibration at 96 cm⁻¹ (kinetic energy 63% Ba and 26% F), 1.01 from that at 111 cm⁻¹ (58% Ba and 30% F) and 0.99 from that at 87 cm⁻¹ (56% Ba and 30% F). The polar vibrations' mean frequency, weighted by what each adds and taken over inverse squares, is 115 cm⁻¹.", "The lowest optical vibration's kinetic energy is 56% Ba and 30% F, and the highest one's 73% O and 26% V.", "The structure's symmetry forbids piezoelectricity.", "The remaining notes are on the crystal's structure and ground state.", "The crystal's strongest bonds, judged by their lengths, formed layers before its relaxation, and now form a three-dimensional network."]}, "run_times": {"this_property": ["r²SCAN+rVV10 finite-difference Γ-point phonons with their ground state (13 atoms, 48 k-points): 86 s on 16 vCPUs (Intel Xeon).", "r²SCAN DFPT permittivity and Born charges with their ground state (13 atoms, 48 k-points, further k-points of its own for the field's response): 16 s on 16 vCPUs (AMD EPYC).", "Together these used 27 vCPU-minutes."]}}